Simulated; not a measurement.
{"fragment": "O3", "formula": "O3", "covered_by": "O*, 10 in the cell, or 9.1 a nm²", "face": "Ir(211)", "about": "Part of a network of reactions for the thermal atomic layer deposition of Ir on itself. The slab was cut from the crystal at rev-vdW-DF2's lattice (a = 3.859 Å), and is 8.5 Å thick, with its lowest 50% of atoms held. It has (111) terraces three atoms wide, between (100) steps. In rev-vdW-DF2's tests of this slab with Cl, CO and an adatom, a finer k-mesh than the energies' moved an energy of adsorption by up to 0.008 eV (0.4%), a wider cell (where the site was the same) by 0.009 eV (0.5%), and more held layers by 0.02 eV (1.2%), where the percentages are of those energies' mean size.", "method": "Plane-wave PAW DFT in our DFT code. rev-vdW-DF2 made the structures and vibrations, from starts that learned potentials proposed, and r²SCAN+rVV10, optB88-vdW and RPBE are single points on those structures. optB88-vdW is close kin to rev-vdW-DF2, so their agreement shows little. RPBE has no dispersion, so it binds large fragments too weakly, to the slab and to each other. A star marks what is adsorbed. Energies are electronic, with no zero-point energy unless they say so. PET-MAD ran with D3 dispersion. The slab is Ir72, with its lowest 36 atoms held, in a cell of 1.09 nm² by 25 Å, with a dipole correction. Its k-mesh is 2×2 shifted for structures and 3×3 shifted for energies, which are extrapolated from a Gaussian smearing of 0.2 eV. Each energy had a search for lower electronic states. rev-vdW-DF2's also tested for a magnet, and the other methods have spin only where it found one. In a bond or a structure the slab's atoms are marked (s) and the layer's (l), and z is from the slab's highest atom under the layer alone. Atoms count as bonded within 1.22 times the sum of their covalent radii plus 0.1 Å, and hollows of different stacking aren't told apart. Wavenumbers are with the slab held still, so by the reduced mass the stretch of a bond to one of its atoms is too low, by up to about half where that atom is much the lighter. The layer is held still too, so the stretch of a heavy atom's bond to one of its light atoms can be several times too low. The layer's copies are spectators, and whatever the equation names is added to them. Every structure has that same count, which stay whole on the slab but are arranged anew, and its energy is taken against the layer alone, as its own search arranged it, which needn't be the lowest way. What is added can squeeze the spectators into the rest of a small cell, which can cost more than on a wide face at this coverage. Only a metal atom that is added, bare or in a complex, may bond to spectators, and not if one of its ligands is their like. Any other bond to one counts as another species, and so as another step. Whether such a layer would form, or last at a process's temperature, isn't tested here.", "the_layer_alone_in_rev-vdW-DF2": {"copies_by_their_bonds": {"O to 2 Ir": 6, "O to 3 Ir": 4}}, "known_errors": ["Against 9 binding energies of H, O and small molecules on Ru, Rh and Ir, derived from measurements, the mean absolute error was 0.33 eV (29% of the mean size) in rev-vdW-DF2, 0.49 (43%) in r²SCAN+rVV10, 0.33 (29%) in optB88-vdW and 0.29 (25%) in RPBE. In rev-vdW-DF2, all of them were too strong. RPBE's error is mostly that of NH₃ and two alkanes, which it binds too weakly or not at all. In rev-vdW-DF2, 7 differences between them of over 0.2 eV (0.61 on average) were 25% off, and 100% had the right sign. So rev-vdW-DF2 missed our pass mark (0.2 eV and 25%, with differences under 50% off and 85% right in sign). Trends between faces are barely tested. No measured case had a halogen, a precursor or a large ligand, or was on Mo or a compound.", "That check is of clean faces. Among spectators only two values were checked, water's binding among O on Ru and CO's barrier to burning among O on Rh (with 0.44 of a layer, against the measured 0.5), and the mean absolute error was 0.18 eV (20% of the mean size) in rev-vdW-DF2, 0.33 (37%) in r²SCAN+rVV10, 0.18 (21%) in optB88-vdW and 0.27 (30%) in RPBE. These are too few for a pass.", "A lower arrangement may exist. A fragment that is no step's reactant has seldom had such a start.", "Of 161 random states and tops on covered faces, a search twice as long from another seed found one lower by over 0.1 eV for 29 (18%), by 1.12 eV at most, and only a higher one for 25. It found one for 1 of the 2 that had none.", "In 14 random cases with no spin in the narrower cells, VASP's r²SCAN+rVV10 gave the saddles' heights over their two ends within 0.008 eV of this program's on average (1.0% of their mean size), and 0.04 eV at worst."], "search": "The learned potential PET-MAD relaxed 56 starts, and then 32 changes to the lowest. The starts brought the free molecule down onto the layer or into a hole in it, or took its poses from the clean face, so a lower form may lie behind a barrier. One more had DFT's state on the clean face, held while the spectators settled. Some were set aside, as it broke up (30 starts). Another learned potential relaxed the lowest again. DFT relaxed 8 of the proposed structures.", "reaction": "O3(g) → O3*", "its_energy_eV": {"covered": {"rev-vdW-DF2": -1.17, "r²SCAN+rVV10": -1.61, "optB88-vdW": -1.21, "RPBE": -0.03, "range": "1.58 eV, 157% of their mean size (0.44 eV without RPBE)", "signs": "too near zero to tell"}}, "in_rev-vdW-DF2": {"bonded": "O to 1 Ir (×2)", "bonded_on_the_clean_face": "O to 1 Ir (×2)", "bonds_to_the_slab_Å": {"O1–Ir(s)": [2.08], "O3–Ir(s)": [1.93]}, "own_bonds_Å": {"O1–O2": 1.32, "O2–O3": 1.52}, "bader_charge_e": -0.62, "bader_charges_e": {"O1": -0.29, "O2": 0.06, "O3": -0.39}, "work_function_eV": {"the_layer_alone": 6.91, "with_it": 6.84}, "wavenumbers_cm-1": "75 115 161 187 256 363 510 602 936", "to_the_nearest_spectators_Å": ["O1–O(l) 2.56", "O3–O(l) 2.81", "O1–O(l) 3.12"]}, "doubts": ["Some of these results are doubtful; see the notes after them."], "notes_on_the_results": {"doubts": ["In rev-vdW-DF2 7 of 8 starts of O3* didn't stay as they were. The lowest of those became O2* + O*, 1.00 eV below the given state, which may be short-lived.", "On PET-MAD 30 of 56 starts of O3* broke up, so it may split where it reaches the slab, as most of those starts put it in a ready hole in the layer. Its state is only the lowest that stayed whole.", "O3* on the clean face has an imaginary mode, of 275i cm⁻¹, so a lower structure may lie near.", "In rev-vdW-DF2 4 of 5 starts of O3* on the clean face didn't stay as they were. The lowest of those became O2* + O*, 1.35 eV below the given state, which may be short-lived.", "On PET-MAD 105 of 112 starts of O3* on the clean face broke up, so it may split as it lands. Its state is only the lowest that stayed whole."]}, "run_times": ["a search for a fragment's layers with the learned potential PET-MAD (94 atoms): 4,144 s on 16 vCPUs (AMD EPYC).", "anneals by molecular dynamics, and relaxations with a learned potential, and not DFT (82 atoms): 104 s on one shared H100.", "relaxations with a learned potential, and not DFT, 2 runs (82 to 85 atoms): 1 to 2 s each on one shared H100.", "rev-vdW-DF2 relaxation of a slab in our DFT code, 13 runs (82 to 85 atoms): 72 to 1,643 s each on 16 vCPUs (AMD EPYC, Intel Xeon).", "rev-vdW-DF2 single point on a slab in our DFT code, with a search for lower electronic states, 6 runs (82 to 85 atoms): 36 to 915 s each on 16 vCPUs (AMD EPYC, Intel Xeon).", "a search for a fragment's poses with the learned potential PET-MAD (75 atoms): 863 s on 16 vCPUs (AMD EPYC).", "a search for a fragment's poses among spectators with the learned potential PET-MAD (85 atoms): 690 s on 16 vCPUs (AMD EPYC).", "a search for spectators' places around a held fragment with the learned potential PET-MAD (85 atoms): 156 s on 16 vCPUs (Intel Xeon).", "r²SCAN+rVV10 single point on a slab in our DFT code, with a search for lower electronic states, 4 runs (82 to 85 atoms): 148 to 1,087 s each on 16 vCPUs (AMD EPYC, Intel Xeon).", "optB88-vdW single point on a slab in our DFT code, with a search for lower electronic states, 4 runs (82 to 85 atoms): 50 to 281 s each on 16 vCPUs (AMD EPYC).", "RPBE single point on a slab in our DFT code, with a search for lower electronic states, 4 runs (82 to 85 atoms): 38 to 606 s each on 16 vCPUs (AMD EPYC, Intel Xeon).", "rev-vdW-DF2 force constants of an adsorbate by finite differences in our DFT code (85 atoms): 1,782 s on 16 vCPUs (Intel Xeon).", "rev-vdW-DF2 relaxation with a molecule's height held in our DFT code, with the learned potential PET-MAD choosing the steps, 2 runs (85 atoms): 219 to 341 s each on 16 vCPUs (Intel Xeon)."]}